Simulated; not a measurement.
{"formula": "Al4CO4", "space_group": "Cmc2_1", "property": "core-level binding energy in X-ray photoemission", "of": {"line": "Al 2p3/2"}, "method": {"name": "HSE06 without the valence electrons' spin–orbit coupling, with a core electron taken out of one atom in a supercell of 54 atoms, and the valence electrons relaxed (ΔSCF)", "program": "dft", "known_error": "In our tests without moments, this calculation in HSE06 missed 25 measured lines of B to Ti by 0.45 eV on average, mostly on the low side."}, "notes": ["The hole leaves the supercell charged. The DFT code adds 0.75 eV for its periodic images, with the electrons' permittivity of 3.1 to 3.2 that it gives in r²SCAN.", "Counted from the valence band's top, an energy tells as much of that top as of the atom's charge, and a spectrum that is counted from the Fermi level would lie higher.", "The sites of Al are numbered as the structure lists them, and a value without a site is the mean over its atoms.", "The energies are the calculation's own, with no measured line to set their scale. In the supercell, the DFT code's search for a lower state of the electrons was off. Satellites, vibrations and surfaces are left out.", "The remaining notes are on the crystal's structure and ground state.", "The gap in r²SCAN is typically 20 to 30% too narrow, by our tests."], "values": {"binding_energy_from_the_valence_band_top_eV": 71.32, "binding_energy_from_the_valence_band_top_by_site_eV": {"Al1": 71.37, "Al2": 71.28, "Al3": 71.31}, "counted_from": "the valence band's top"}, "structure": {"cell": {"a": 5.738, "b": 8.539, "c": 9.095}, "sites": [["Al", "4a", 0, 0.0619, 0], ["Al", "4a", 0, 0.3986, 0.0804], ["Al", "8b", 0.2288, 0.3359, 0.7904], ["C", "4a", 0, 0.1952, 0.1747], ["O", "4a", 0, 0.1952, 0.8448], ["O", "4a", 0, 0.4418, 0.7008], ["O", "8b", 0.2449, 0.0652, 0.4661]], "relaxed_in": "r²SCAN", "starting_structure": "a measured one from the Crystallography Open Database"}, "ground_state": {"method": "r²SCAN", "program": "dft", "energy_above_hull_meV_per_atom": 0, "magnetic_order": "none"}, "notes_on_the_results": {"notes": ["The same calculation in plain r²SCAN gives a mean of 73.44 eV. Part of that difference is the core's own, and alike in all of the element's crystals."]}, "run_times": {"this_property": ["HSE06 single point (18 atoms, 18 k-points): 9 s on 16 vCPUs (AMD EPYC).", "r²SCAN DFPT permittivity and Born charges with their ground state (18 atoms, 48 k-points, further k-points of its own for the field's response): 12 s on 16 vCPUs (AMD EPYC).", "pydefect, image-charge correction: 2 s on 4 vCPUs (Intel Xeon).", "HSE06 ΔSCF core-level binding energy from a ground state and a spin-polarised core-hole run, 3 runs (54 atoms, 6 k-points): 5.5 to 7.5 min each on 16 vCPUs (AMD EPYC), summing to 19 min.", "r²SCAN single point (18 atoms, 18 k-points): 9 s on 4 vCPUs (AMD EPYC).", "r²SCAN ΔSCF core-level binding energy from a ground state and a spin-polarised core-hole run, 3 runs (54 atoms, 6 k-points): 17 to 28 s each on 16 vCPUs (AMD EPYC), summing to 62 s.", "Together these used 5.5 vCPU-hours."]}}